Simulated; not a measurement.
{"formula": "Th(AsO4)Cl", "space_group": "C2/m", "property": "orbital make-up of the electronic states", "method": {"name": "r²SCAN, with Löwdin's projections of the states", "program": "our DFT code", "known_error": "In our tests on 61 crystals, our DFT code and VASP agreed within 0.05 eV on a centre and 1 point on a share nine times in ten, but another choice of orbitals often changes a share by 10 to 60% of itself, and typically moves a centre by 0.1 eV, or by 0.3 for an early metal's d and 0.7 for a metal's p."}, "notes": ["Our DFT code projects the states on free atoms' orbitals, made orthogonal by Löwdin's method, and our own script averages over energy, so counts and shares are approximate.", "A shell's centre is the mean energy of the middle 80% of its filled states, over all its element's atoms, and its marks are the means around their 10% and 90% points. Its count includes its share of the bonds, so a formally empty shell has one too.", "What a shell has below the lowest energy that is counted, as in the 2s bands of N, O and F, is left out, so its count can be short.", "Energies are from the valence-band top, and states are counted down to −12 eV, or −17 for As 4s. A shell may have gaps between its marks, so its centre is a mean and needn't be a level. Weight in a distant band can pull a mark far out, and the centre too.", "The shares of the highest filled and the lowest empty state are means over any states that are degenerate with them. Those within 0.3 eV can differ, since a flatter band nearby can outweigh that state.", "In reality the 5f states of Th are much changed by spin–orbit coupling and by correlation, which are left out, so their figures are only a rough guide.", "The rest of the states lies in shells that aren't named, such as most elements' outer s, or in no orbital, as between the atoms. Most metals' empty p shells aren't projected on, so their neighbours' counts and shares take in part of that weight.", "The d shell of Th is wide enough to take in part of the neighbours' states, so its weight in the filled states can be too high.", "The f shell of Th is empty in the free atom, so its count is mixed in from other states, and its weight in the filled states depends much on the projection.", "r²SCAN puts the empty f levels of Th too low, so their share of the lowest empty states can be too high.", "These states are calculated without spin–orbit coupling, which would split Th 5f and Th 6d.", "The remaining notes are on the crystal's structure and ground state.", "The gap in r²SCAN is typically 20 to 30% too narrow, by our tests."], "values": {"filled_shells": {"Th 6d": {"electrons_per_atom": 1.4, "centre_eV": -3.31, "lower_mark_eV": -6.2, "upper_mark_eV": -1.3}, "Th 5f": {"electrons_per_atom": 0.6, "centre_eV": -2.21, "lower_mark_eV": -5.3, "upper_mark_eV": -0.8}, "As 4s": {"electrons_per_atom": 0.5, "centre_eV": -8.57, "lower_mark_eV": -12.9, "upper_mark_eV": -8.0}, "As 4p": {"electrons_per_atom": 1.1, "centre_eV": -4.99, "lower_mark_eV": -5.5, "upper_mark_eV": -3.2}, "O 2p": {"electrons_per_atom": 4.8, "centre_eV": -2.61, "lower_mark_eV": -5.6, "upper_mark_eV": -1.0}, "Cl 3p": {"electrons_per_atom": 5.4, "centre_eV": -0.97, "lower_mark_eV": -2.4, "upper_mark_eV": -0.3}}, "shares_within_0.3_eV_of_the_valence_band_top_percent": {"Cl 3p": 88, "O 2p": 7, "Th 5f": 2, "Th 6d": 2, "the rest": 2}, "shares_within_0.3_eV_of_the_conduction_band_bottom_percent": {"Th 5f": 54, "As 4s": 18, "O 2p": 9, "Th 6d": 8, "As 4p": 1, "the rest": 10}, "shares_of_the_highest_filled_state_percent": {"Cl 3p": 90, "O 2p": 4, "Th 5f": 3, "Th 6d": 2, "the rest": 2}, "shares_of_the_lowest_empty_state_percent": {"Th 5f": 45, "As 4s": 19, "O 2p": 11, "Th 6d": 2, "the rest": 23}}, "structure": {"cell": {"a": 10.189, "b": 7.197, "c": 6.812, "beta": 105.19}, "sites": [["Th", "4i", 0.236, 0, 0.1422], ["As", "4i", 0.3636, 0, 0.7325], ["O", "4i", 0.2829, 0, 0.4865], ["O", "4i", 0.4686, 0, 0.229], ["O", "8j", 0.1899, 0.3205, 0.1431], ["Cl", "4i", 0.0209, 0, 0.7674]], "relaxed_in": "r²SCAN", "starting_structure": "a calculated one from the Alexandria database"}, "ground_state": {"method": "r²SCAN", "program": "our DFT code", "energy_above_hull_meV_per_atom": 0, "magnetic_order": "none"}, "run_times": {"this_property": ["Our DFT code, r²SCAN single point with density of states (14 atoms, 100 k-points, 900-point k-mesh for the density of states): 49 s on 16 vCPUs (Intel Xeon)."]}}